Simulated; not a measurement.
{"formula": "Ca2N", "space_group": "R-3m", "property": "relaxed structure and ground state", "method": {"name": "PBEsol", "program": "dft", "in_general": "The crystal is relaxed with density functional theory in a plane-wave PAW code, using PBEsol, a GGA functional, with spin. DFT starts from a learned potential's guess (PET-MAD or PET-OMat) where that lies near the starting structure, and from the starting structure too where the guess goes far. A few collinear magnetic orders are tried wherever a moment survives, and the relaxation keeps the starting symmetry unless such an order lowers it. All this is at 0 K, for perfectly ordered crystals, without zero-point energy, spin–orbit coupling, a Hubbard U or long-range dispersion forces."}, "values": {"volume_Å3_per_atom": 23.19, "density_g_per_cm3": 2.25, "formation_energy_eV_per_atom": -0.84, "band_gap_eV": 0.0, "magnetic_order": "none"}, "structure": {"cell": {"a": 3.557, "c": 19.052}, "sites": [["Ca", "6c", 0, 0, 0.268], ["N", "3a", 0, 0, 0]], "relaxed_in": "PBEsol", "starting_structure": "a measured one from the Crystallography Open Database", "before_relaxation": {"space_group": "R-3m", "cell": {"a": 3.627, "c": 18.972}, "sites": [["Ca", "6c", 0, 0, 0.2663], ["N", "3a", 0, 0, 0]]}}, "measured": ["Measured at 298 K: a = 3.627 Å and c = 18.972 Å (Baker et al., Acta Crystallographica E, 2001; COD 2200084). The relaxed volume is 3.4% smaller. In the measured cell, the relaxed fractional coordinates put every atom within 0.04 Å of its measured place."], "notes_on_the_results": {"notes": ["Relaxed Ca₂N: space group R-3m, 3 atoms in the primitive cell, 23.19 Å³ per atom, 2.25 g/cm³", "Neighbours: Ca has 3 N at 2.40 Å [CaN₃, with angles of 96°]. N has 6 Ca at 2.40 Å [NCa₆ octahedron, angles 84 to 96°]. The shortest Ca–Ca distance is 3.23 Å.", "The strongest bonds, judged by their lengths, form layers, and the shortest contact between those is Ca–Ca at 4.37 Å.", "Formation energy: −0.840 eV per atom, from fcc Ca (space group Fm-3m) and N₂ molecules.", "Magnetism: no moments survive from a start with parallel spins. The first, coarse run had moments, which died in the relaxation.", "Band gap (PBEsol): none, so it is a metal. The density of states at the Fermi level, averaged over about 0.1 eV, is 0.30 per eV per atom."]}, "run_times": {"this_calculation": ["PBEsol single point, 3 runs (3 atoms): from 3 s (196 k-points, spin-polarised) to 6 s (500 k-points, spin-polarised, light settings) on 4 vCPUs, summing to 13 s.", "PBEsol relaxation, 2 runs (3 atoms): 6 s (578 k-points, spin-polarised, 6 steps) and 13 s (3,200 k-points, 5 steps) on 4 vCPUs (AMD EPYC).", "PBEsol single point with band energies (3 atoms, 722 k-points, bands at 300 k-points): 6 s on 4 vCPUs (AMD EPYC).", "Together these used 2.5 vCPU-minutes."]}}